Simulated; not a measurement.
{"formula": "ScGe2", "space_group": "Cmcm", "property": "lattice thermal conductivity", "of": {"temperature_K": 300}, "method": {"name": "the phonons' Boltzmann equation with three-phonon, four-phonon and isotope scattering but none by electrons, and wave-like tunnelling between branches, on forces from r²SCAN", "program": "The DFT code, phono3py 4.13 and FourPhonon 1.3, with our own scripts for the force constants", "known_error": "In our test on six metals, against the lattice's part in published calculations that have the electrons' scattering, three came within 15% and three were about 2 to 4 times too high, and four carbides and nitrides that we checked for their high values were 4 to 9 times too high."}, "notes": ["The conductivity is a mean over directions, for the perfect lattice as it is at 0 K, whether or not that survives to this temperature.", "The force constants were fitted to the forces in 156 randomly displaced supercells, without the long-range forces of Born charges, which need a gap.", "In r²SCAN the crystal has no gap, or one of under 0.1 eV. Heat that electrons carry, which is most of a good metal's, is left out, and so is their scattering of phonons. In our test, InAs, InSb and black phosphorus, whose calculated gaps are under 0.1 eV, came within 13% of their measured conductivities. Cu, TiC and θ-TaN came within 15% of the lattice's part in published calculations that have that scattering, but W was 4 times as high. Al was about 2 to 3.5 times as high as published even without it. TiN, HfN, TaC and NbC, which were checked for their high values, were 4 to 9 times as high as published lattice parts.", "The strongest bonds set the cubic forces' share, which says little of a loosely held atom.", "The carriers' medians are weighted by the heat that each mode carries, and that of the free path needn't be the product of the other two. These medians follow whichever modes still carry the heat, so more scattering can raise them.", "The carriers' speed along a direction is only its part that way, and the figures that name no direction are of the mean.", "Branches are counted from the lowest at each wavevector.", "The phonons' mesh has 2,550 wavevectors, and a listed mode's share of the heat is that of all its equivalent wavevectors together. The modes nearest Γ also stand for the longer waves that the mesh misses, so their shares, and those of the lowest frequencies, depend on the mesh.", "Tunnelling between branches is in the conductivity, and is left out of the shares of the heat and of the medians. Tunnelling isn't calculated again for any figure in grains, with one isotope or without four-phonon scattering.", "The grains' walls are taken to scatter every phonon.", "The heat capacity and the diffusivity too are the vibrations' alone.", "The supercells' electrons are smeared by 0.2 eV, which weakens any anomaly that comes from the Fermi surface.", "Wavevectors q are in the reciprocal axes of the conventional cell."], "structure": {"cell": {"a": 3.862, "b": 15.096, "c": 3.786}, "sites": [["Sc", "4c", 0, 0.103, 0.25], ["Ge", "4c", 0, 0.4444, 0.25], ["Ge", "4c", 0, 0.7482, 0.25]], "relaxed_in": "r²SCAN", "starting_structure": "a calculated one from the Materials Project"}, "values": {"conductivity_W_per_m_K": 6.9, "conductivity_by_axis_W_per_m_K": {"a": 7.9, "b": 3.8, "c": 9.1}, "isotopically_pure_conductivity_W_per_m_K": 7.2, "conductivity_in_100_nm_grains_W_per_m_K": 4.6, "lattice_thermal_diffusivity_mm2_per_s": 3.3, "isochoric_heat_capacity_MJ_per_m3_K": 2.13, "heat_carriers": {"median_free_path_nm": 32, "median_speed_km_per_s": 2.8, "median_lifetime_ps": 11, "percent_of_heat_capacity_that_carries_half_the_heat": 1.3}, "heat_carriers_along_the_best_direction": {"median_speed_km_per_s": 2.2, "median_lifetime_ps": 8.7, "percent_of_heat_capacity_that_carries_half_the_heat": 1.1}, "heat_carriers_along_the_worst_direction": {"median_speed_km_per_s": 2.5, "median_lifetime_ps": 22, "percent_of_heat_capacity_that_carries_half_the_heat": 0.19}, "frequency_below_which_heat_is_carried_cm-1": {"50%": 68, "90%": 142}, "percent_of_heat_by_frequency_cm-1": {"0 to 20": 8, "20 to 40": 20, "40 to 60": 16, "60 to 80": 15, "80 to 100": 12, "100 to 120": 10, "120 to 140": 8, "140 to 160": 3, "160 to 180": 2, "180 to 200": 2, "over 200": 3}, "percent_of_heat_by_branch": {"1": 20, "2": 23, "3": 31, "4": 5, "5": 4, "6": 4, "7 to 18": 14}, "modes_that_carry_the_most_heat": [{"branch": 3, "at": "q = (0, 0, 1/17)", "equivalent_wavevectors": 2, "frequency_cm-1": 30, "speed_km_per_s": 5.7, "lifetime_ps": 110, "percent_of_heat": 2.8}, {"branch": 3, "at": "q = (1/15, 0, 0)", "equivalent_wavevectors": 2, "frequency_cm-1": 31, "speed_km_per_s": 5.3, "lifetime_ps": 100, "percent_of_heat": 2.7}, {"branch": 3, "at": "q = (0, 1/5, 0)", "equivalent_wavevectors": 2, "frequency_cm-1": 19, "speed_km_per_s": 4.3, "lifetime_ps": 200, "percent_of_heat": 2.4}, {"branch": 1, "at": "q = (1/15, 0, 1/17)", "equivalent_wavevectors": 4, "frequency_cm-1": 22, "speed_km_per_s": 2.9, "lifetime_ps": 180, "percent_of_heat": 2.1}, {"branch": 3, "at": "q = (0, 1/5, 1/17)", "equivalent_wavevectors": 4, "frequency_cm-1": 38, "speed_km_per_s": 5.4, "lifetime_ps": 51, "percent_of_heat": 2.0}, {"branch": 3, "at": "q = (1/15, 1/5, 0)", "equivalent_wavevectors": 4, "frequency_cm-1": 38, "speed_km_per_s": 5.1, "lifetime_ps": 40, "percent_of_heat": 1.5}, {"branch": 3, "at": "q = (1/15, 1/5, 1/17)", "equivalent_wavevectors": 8, "frequency_cm-1": 52, "speed_km_per_s": 5.7, "lifetime_ps": 17, "percent_of_heat": 1.4}, {"branch": 1, "at": "q = (0, 1/5, 1/17)", "equivalent_wavevectors": 4, "frequency_cm-1": 19, "speed_km_per_s": 2.8, "lifetime_ps": 120, "percent_of_heat": 1.3}], "heat_capacity_weighted_anharmonic_linewidth_percent_of_frequency": 1.7, "cubic_forces_at_classical_thermal_displacements_percent_of_harmonic": 19, "four_phonon_percent_of_heat_carrying_phonons_scattering": 9, "tunnelling_percent_of_conductivity": 2}, "ground_state": {"method": "r²SCAN", "program": "dft", "energy_above_hull_meV_per_atom": 21, "magnetic_order": "none"}, "notes_on_the_results": {"notes": ["The conductivity would be 13% higher without four-phonon scattering, and unchanged in the relaxation-time approximation.", "Our own correction for the longest sound waves, which phono3py's mesh samples poorly, gives 10% of the conductivity.", "A separate calculation of its harmonic spectrum, by frozen waves, found no imaginary mode at its own wavevectors.", "The remaining notes are on the crystal's structure and ground state.", "An estimate puts this formula's other structure higher. It rests on a stored DFT result in the DFT code's r²SCAN."]}, "run_times": {"this_property": ["Drawing of randomly displaced supercells: 1 s on 4 vCPUs (AMD EPYC).", "r²SCAN single point, 160 runs: from 13 s (18 atoms, 60 k-points) to 70 s (30 atoms, 112 k-points) on 16 vCPUs, summing to 96 min.", "phono3py and FourPhonon, phonon Boltzmann transport with three-phonon scattering and randomly sampled four-phonon processes, after a fit of force constants to given forces (6 atoms, 2,550 three-phonon q-points): 8.3 min on 16 vCPUs (AMD EPYC).", "Together these used 28 vCPU-hours."]}}